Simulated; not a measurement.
{"series": "F at the O vacancy of amorphous ZrO₂ in a stack of amorphous ZrO₂ on amorphous Al₂O₃, by its depth at interface 1, amorphous ZrO₂ under amorphous Al₂O₃", "what_changes": "its depth, and with it the local bonds and strain, which differ from site to site", "about": "These values are gathered from the members' own records, and the series may have further members that aren't given here. A pair of members is compared in the methods that have both. The methods disagree on it if two put it in opposite orders, each by more than any stated margin, and it's otherwise too close to tell if one is within that margin. Signs are counted likewise. A percentage is null where the mean size is within the margin. Agreement between methods doesn't show that they're right.", "quantities": [{"quantity": "the binding energy against the free atoms or radicals, in eV, with the Fermi level at mid-gap in amorphous ZrO₂", "methods_and_checks": ["Plane-wave PAW DFT, with waves that fade out about a cutoff of 510 eV and end at 561, the one k-point (¼, ¼, ¼) and 0.01 eV of Gaussian smearing. The meta-GGA r²SCAN and the screened hybrid HSE06 each relaxed all the atoms, at a fixed lattice. The learned potential PET-MAD proposed the forms. Each defect is in its lowest held charge, and a group such as OH is whole unless a note says otherwise. A layer's band edges are calculated apart, in the same functional on a k-mesh, and lined up by the potential at its inner atoms. They are the bulk material's, and lack a thin layer's confinement, though a monolayer's are those of the lone sheet. A crystal's have r²SCAN's shift from spin–orbit coupling, which nothing else has, and a glass's lie in the tails of its bands. Against 10 measured activation energies of H₂'s reaction with dangling bonds and of the H's loss, with zero-point terms, HSE06 was 0.35 eV off on average (16% of their size). That missed our marks, but beat predicting no change between like cases. The others' mean misses were: HISS 0.36 eV (17%), r²SCAN 0.39 eV (18%). At the Si and Ge of a channel, its barriers counted from H₂ in the gas were on average 0.33 eV too low (21%), and its energies to free an H atom 0.48 eV too high (18%). Some of the measured barriers count from H₂ dissolved in the oxide, which could move that first error by 0.1 eV (6%) either way. Those are all in Si, SiGe, SiC or SiO₂, and no other material's, passivant's or step's energy was checked. r²SCAN's anharmonic X–H stretches were on average 2.6% from 12 measured ones, some of them on free surfaces. That failed our check, as it did no better between like cases than predicting no change. Against 10 measured levels of dangling bonds at Si and SiC under SiO₂, HSE06 was 0.58 eV off on average (28% of the gap). That failed our check, as it did no better between like cases than predicting no change. On Si its +1/0 levels were on average 0.31 eV too low (28%), and its 0/−1 levels 0.13 eV too high (12%). On SiC those of a C adatom over a second-layer C, which may not be the measured centre, were 2.01 eV too high (62%). Against 46 measured levels of main-group defects in bulk crystals, placed in the middle of such stacks' channels, HSE06 gave a value for 43, and was 0.13 eV off on average (7% of the gap). That missed our marks, but beat predicting no change between like cases. Against 24 measured levels of transition metals placed likewise, HSE06 was 0.18 eV off on average (13% of the gap). That passed our check. Against 9 measured levels in insulators, which are less surely assigned, HSE06 gave a value for 7, and was 0.54 eV off on average (8% of the insulator's calculated gap), mostly too low. That missed our marks, but beat predicting no change between like cases. Against 36 measured valence offsets at insulators, HSE06 was 0.73 eV off on average (36% of their size), mostly too low. That missed our marks, but beat predicting no change between like cases. HSE06's isotropic hyperfine couplings were a median of 22% from 9 measured ones. That missed our marks, but beat predicting no change between like cases."], "members": [{"member": "at a depth of -0.1 Å (O221, which was bonded to two Zr and one Al)", "note": "At mid-gap HSE06 has the charge +2 when bare, and +1 with the passivant. In HSE06's charge +1 the passivated vacancy has moved or spread, by the test that the bare one has. Such a charge's energies and levels include that rearrangement. Bare: In HSE06's charge +2 and +1 every held start rebonded, so that the defect left the site at which it was made, or spread into the glass. A level to a charge that stayed includes that rearrangement, which needn't be undone when the carrier returns. Bare: In r²SCAN charge 0 lies 0.98 eV lower, by its relaxation alone, once the defect has moved to a site nearby, which isn't counted here. Bare: In charge −2 the atoms ended in different forms in HSE06 and r²SCAN, so part of their difference is one of structure. With the passivant: In HSE06 these atoms have left their sites in the clean stack, by up to 2.0 Å: in charge +3 and +2, O50; in charge +1, F251 and O50. The energies and levels of such a charge include that rearrangement. With the passivant: In HSE06's charge +3 and +2 the stack has rebonded well beyond the defect, and an atom over 5 Å away has moved by over 1 Å. Its energy and levels include that rearrangement. With the passivant: In HSE06's charge +3 the stack's own anions have bonded to each other (O116–O188), which takes two holes. A level that makes such a bond may be the stack's own, and the search reaches it beside only some defects.", "HSE06": 3.62, "HISS": 3.57, "r²SCAN": 4.19}, {"member": "at a depth of 0.6 Å (O210, which was bonded to three Zr)", "note": "At mid-gap HSE06 has the charge +2 when bare, and +1 with the passivant."}, {"member": "at a depth of 1.8 Å (O50, which was bonded to four Zr)", "note": "At mid-gap HSE06 has the charge +2 when bare, and +1 with the passivant.", "HSE06": 4.35, "HISS": 4.4, "r²SCAN": 4.9}]}, {"quantity": "the energy that passivation takes up, in eV, with atoms exchanged with their elements and the Fermi level at mid-gap in amorphous ZrO₂", "methods_and_checks": ["Plane-wave PAW DFT, with waves that fade out about a cutoff of 510 eV and end at 561, the one k-point (¼, ¼, ¼) and 0.01 eV of Gaussian smearing. The meta-GGA r²SCAN and the screened hybrid HSE06 each relaxed all the atoms, at a fixed lattice. The learned potential PET-MAD proposed the forms. Each defect is in its lowest held charge, and a group such as OH is whole unless a note says otherwise. A layer's band edges are calculated apart, in the same functional on a k-mesh, and lined up by the potential at its inner atoms. They are the bulk material's, and lack a thin layer's confinement, though a monolayer's are those of the lone sheet. A crystal's have r²SCAN's shift from spin–orbit coupling, which nothing else has, and a glass's lie in the tails of its bands. Against 10 measured activation energies of H₂'s reaction with dangling bonds and of the H's loss, with zero-point terms, HSE06 was 0.35 eV off on average (16% of their size). That missed our marks, but beat predicting no change between like cases. The others' mean misses were: HISS 0.36 eV (17%), r²SCAN 0.39 eV (18%). At the Si and Ge of a channel, its barriers counted from H₂ in the gas were on average 0.33 eV too low (21%), and its energies to free an H atom 0.48 eV too high (18%). Some of the measured barriers count from H₂ dissolved in the oxide, which could move that first error by 0.1 eV (6%) either way. Those are all in Si, SiGe, SiC or SiO₂, and no other material's, passivant's or step's energy was checked. r²SCAN's anharmonic X–H stretches were on average 2.6% from 12 measured ones, some of them on free surfaces. That failed our check, as it did no better between like cases than predicting no change. Against 10 measured levels of dangling bonds at Si and SiC under SiO₂, HSE06 was 0.58 eV off on average (28% of the gap). That failed our check, as it did no better between like cases than predicting no change. On Si its +1/0 levels were on average 0.31 eV too low (28%), and its 0/−1 levels 0.13 eV too high (12%). On SiC those of a C adatom over a second-layer C, which may not be the measured centre, were 2.01 eV too high (62%). Against 46 measured levels of main-group defects in bulk crystals, placed in the middle of such stacks' channels, HSE06 gave a value for 43, and was 0.13 eV off on average (7% of the gap). That missed our marks, but beat predicting no change between like cases. Against 24 measured levels of transition metals placed likewise, HSE06 was 0.18 eV off on average (13% of the gap). That passed our check. Against 9 measured levels in insulators, which are less surely assigned, HSE06 gave a value for 7, and was 0.54 eV off on average (8% of the insulator's calculated gap), mostly too low. That missed our marks, but beat predicting no change between like cases. Against 36 measured valence offsets at insulators, HSE06 was 0.73 eV off on average (36% of their size), mostly too low. That missed our marks, but beat predicting no change between like cases. HSE06's isotropic hyperfine couplings were a median of 22% from 9 measured ones. That missed our marks, but beat predicting no change between like cases."], "members": [{"member": "at a depth of -0.1 Å (O221, which was bonded to two Zr and one Al)", "note": "At mid-gap HSE06 has the charge +2 when bare, and +1 with the passivant. In HSE06's charge +1 the passivated vacancy has moved or spread, by the test that the bare one has. Such a charge's energies and levels include that rearrangement. Bare: In HSE06's charge +2 and +1 every held start rebonded, so that the defect left the site at which it was made, or spread into the glass. A level to a charge that stayed includes that rearrangement, which needn't be undone when the carrier returns. Bare: In r²SCAN charge 0 lies 0.98 eV lower, by its relaxation alone, once the defect has moved to a site nearby, which isn't counted here. Bare: In charge −2 the atoms ended in different forms in HSE06 and r²SCAN, so part of their difference is one of structure. With the passivant: In HSE06 these atoms have left their sites in the clean stack, by up to 2.0 Å: in charge +3 and +2, O50; in charge +1, F251 and O50. The energies and levels of such a charge include that rearrangement. With the passivant: In HSE06's charge +3 and +2 the stack has rebonded well beyond the defect, and an atom over 5 Å away has moved by over 1 Å. Its energy and levels include that rearrangement. With the passivant: In HSE06's charge +3 the stack's own anions have bonded to each other (O116–O188), which takes two holes. A level that makes such a bond may be the stack's own, and the search reaches it beside only some defects.", "HSE06": -2.84, "HISS": -2.92, "r²SCAN": -3.33}, {"member": "at a depth of 0.6 Å (O210, which was bonded to three Zr)", "note": "At mid-gap HSE06 has the charge +2 when bare, and +1 with the passivant."}, {"member": "at a depth of 1.8 Å (O50, which was bonded to four Zr)", "note": "At mid-gap HSE06 has the charge +2 when bare, and +1 with the passivant.", "HSE06": -3.57, "HISS": -3.75, "r²SCAN": -4.05}]}]}